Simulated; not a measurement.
{"formula": "FeGaF6", "space_group": "R-3", "property": "lattice thermal conductivity", "of": {"temperature_K": 600}, "method": {"name": "the phonons' Boltzmann equation with three-phonon, four-phonon and isotope scattering but none by spins, and wave-like tunnelling between branches, on forces from r²SCAN+U", "program": "The DFT code, phono3py 4.13 and FourPhonon 1.3, with our own scripts for the force constants", "known_error": "In our test of r²SCAN near 300 K on 7 crystals with such strongly damped phonons, it was typically a factor of 1.4 from the measured value, and mostly too low. None of those was a metal or a magnet, or held hydrogen."}, "notes": ["The crystal is taken as perfectly ordered, and any mixing of its elements on one kind of site, as in a solid solution, would usually lower the conductivity, and greatly if their masses differ widely.", "The conductivity is a mean over directions, for the perfect lattice as it is at 0 K, whether or not that survives to this temperature.", "The force constants were fitted to the forces in 84 randomly displaced supercells, with Born charges found by perturbation theory with PBEsol+U, on the crystal as relaxed in that, with a U of 3.5 eV on Fe.", "The strongest bonds set the cubic forces' share, which says little of a loosely held atom.", "The carriers' medians are weighted by the heat that each mode carries, and that of the free path needn't be the product of the other two. These medians follow whichever modes still carry the heat, so more scattering can raise them.", "Branches are counted from the lowest at each wavevector.", "The phonons' mesh has 1,089 wavevectors, and a listed mode's share of the heat is that of all its equivalent wavevectors together. The modes nearest Γ also stand for the longer waves that the mesh misses, so their shares, and those of the lowest frequencies, depend on the mesh. The four-phonon rates are sampled at random, so the lifetime and share of a mode that is scattered mostly that way can be far off.", "Tunnelling between branches is in the conductivity, and is left out of the shares of the heat and of the medians.", "The heat capacity and the diffusivity too are the vibrations' alone.", "Wavevectors q are in the reciprocal axes of the conventional cell.", "The remaining notes are on the crystal's structure and ground state.", "In our tests on five chlorides and bromides, the gap in r²SCAN with a U was up to 1.5 eV too narrow. We have tested no fluoride, whose gap may be several eV too narrow.", "r²SCAN+U can choose the wrong magnetic order, or give one to a crystal that really has none."], "caution": "Some of these results are doubtful; see the notes after them.", "values": {"conductivity_W_per_m_K": 4.2, "conductivity_by_axis_W_per_m_K": {"a": 3.7, "b": 3.7, "c": 5.2}, "isotopically_pure_conductivity_W_per_m_K": 4.2, "conductivity_in_100_nm_grains_W_per_m_K": 3.7, "conductivity_by_axis_within_one_100_nm_grain_W_per_m_K": {"a": 3.3, "b": 3.3, "c": 4.4}, "frequency_below_which_heat_is_carried_in_100_nm_grains_cm-1": {"50%": 88, "90%": 306}, "percent_of_heat_by_the_lowest_three_branches_in_100_nm_grains": 75, "lattice_thermal_diffusivity_mm2_per_s": 1.3, "isochoric_heat_capacity_MJ_per_m3_K": 3.25, "heat_carriers": {"median_free_path_nm": 7.7, "median_speed_km_per_s": 3.2, "median_lifetime_ps": 2.3, "percent_of_heat_capacity_that_carries_half_the_heat": 2.4}, "frequency_below_which_heat_is_carried_cm-1": {"50%": 80, "90%": 280}, "percent_of_heat_by_frequency_cm-1": {"0 to 50": 27, "50 to 100": 38, "100 to 150": 15, "150 to 200": 5, "200 to 250": 3, "250 to 300": 3, "300 to 350": 3, "350 to 400": 3, "over 400": 3}, "percent_of_heat_by_branch": {"1": 33, "2": 29, "3": 16, "4": 1, "5": 1, "6": 2, "7 to 24": 17}, "modes_that_carry_the_most_heat": [{"branch": 2, "at": "q = (1/11, 0, 0)", "equivalent_wavevectors": 6, "frequency_cm-1": 24, "speed_km_per_s": 4.1, "lifetime_ps": 22, "percent_of_heat": 3.8}, {"branch": 1, "at": "q = (1/11, 0, 0)", "equivalent_wavevectors": 6, "frequency_cm-1": 22, "speed_km_per_s": 4.1, "lifetime_ps": 20, "percent_of_heat": 3.6}, {"branch": 2, "at": "q = (0, 1/11, 1/3)", "equivalent_wavevectors": 6, "frequency_cm-1": 33, "speed_km_per_s": 3.9, "lifetime_ps": 18, "percent_of_heat": 3.1}, {"branch": 3, "at": "q = (1/11, 0, 0)", "equivalent_wavevectors": 6, "frequency_cm-1": 34, "speed_km_per_s": 5.7, "lifetime_ps": 7.9, "percent_of_heat": 2.7}, {"branch": 3, "at": "q = (0, 0, 1/3)", "equivalent_wavevectors": 2, "frequency_cm-1": 46, "speed_km_per_s": 5.3, "lifetime_ps": 10, "percent_of_heat": 1.5}, {"branch": 1, "at": "q = (1/11, 0, 1/3)", "equivalent_wavevectors": 6, "frequency_cm-1": 27, "speed_km_per_s": 2.5, "lifetime_ps": 20, "percent_of_heat": 1.4}, {"branch": 1, "at": "q = (0, 1/11, 1/3)", "equivalent_wavevectors": 6, "frequency_cm-1": 29, "speed_km_per_s": 2.9, "lifetime_ps": 14, "percent_of_heat": 1.2}, {"branch": 3, "at": "q = (1/11, 0, 1/3)", "equivalent_wavevectors": 6, "frequency_cm-1": 56, "speed_km_per_s": 4.9, "lifetime_ps": 4.0, "percent_of_heat": 1.1}], "heat_capacity_weighted_anharmonic_linewidth_percent_of_frequency": 5.2, "cubic_forces_at_classical_thermal_displacements_percent_of_harmonic": 27, "four_phonon_percent_of_heat_carrying_phonons_scattering": 17, "tunnelling_percent_of_conductivity": 15}, "structure": {"cell": {"a": 5.016, "c": 13.287}, "sites": [["Fe", "3a", 0, 0, 0], ["Ga", "3b", 0, 0, 0.5], ["F", "18f", 0.005, 0.3865, 0.2489]], "relaxed_in": "r²SCAN+U (U = 2.5 eV on Fe)", "starting_structure": "a calculated one from the Alexandria database"}, "ground_state": {"method": "r²SCAN+U", "program": "dft", "energy_above_hull_meV_per_atom": 7, "magnetic_order": "antiferromagnetic"}, "notes_on_the_results": {"notes": ["The forces are those of the antiferromagnetic state that was calculated, at 0 K. Its spins then have less symmetry than the crystal, so the fit averages the force constants over their domains, and misses the harmonic forces by 0.3%. Heat that the spins carry is left out, and so is their scattering of phonons. That scattering would lower the lattice's part, above all where the spins are disordered. In our test at 300 K, MnF₂, MnO and MnTe, and NiO and Fe₂O₃ with a U, came out at 0.7 to 1.4 times their measured conductivities, but Cr₂O₃ at 3.4 times.", "The conductivity would be 19% higher without four-phonon scattering, and 1% lower in the relaxation-time approximation.", "Our own correction for the longest sound waves, which phono3py's mesh samples poorly, gives 8% of the conductivity.", "The grains' walls are taken to scatter every phonon. The conductivity in grains includes 0.62 W/(m K) of tunnelling, which was calculated again with the walls' scattering added to the modes' widths. The values by axis within one grain include tunnelling.", "Tunnelling isn't calculated again for the mean values without four-phonon scattering and with one isotope of each element, but is held at 0.62 W/(m K).", "By the fitted force constants, the lowest optical mode at Γ is 131 cm⁻¹, with 100% of its kinetic energy on F; and the lowest mode of the waves that double the cell, at q = (0, 1/2, 1), is 76 cm⁻¹, with 37% of its kinetic energy on F, 36% on Ga and 27% on Fe. A mode can be low because its atoms are heavy, so these shares needn't show which atom is held most loosely.", "At 600 K its phonons are strongly damped. Heat then also shifts their frequencies, which is left out, and can change the value by a third or more.", "A separate calculation of its harmonic spectrum, by frozen waves, found no imaginary mode at its own wavevectors."]}, "run_times": {"this_property": ["Drawing of randomly displaced supercells: 2 s on 4 vCPUs (AMD EPYC).", "r²SCAN+U single point, 88 runs (spin-polarised): from 9 s (48 atoms, 2×2×2 k-mesh) to 32 s (80 atoms, 2×2×2 k-mesh) on 16 vCPUs (AMD EPYC), summing to 25 min.", "PBEsol+U single point (16 atoms, 60 k-points, spin-polarised): 18 s on 4 vCPUs (AMD EPYC).", "PBEsol+U single point (16 atoms, 192 k-points, spin-polarised): 13 s on 16 vCPUs (AMD EPYC).", "PBEsol+U relaxation (16 atoms, 60 k-points, spin-polarised, 6 steps): 9 s on 16 vCPUs (AMD EPYC).", "PBEsol+U single point with band energies, 2 runs (16 atoms, 192 k-points, spin-polarised): 12 s (bands at 14 k-points) and 19 s (bands at 134 k-points) on 16 vCPUs (AMD EPYC).", "PBEsol+U DFPT permittivity and Born charges with their ground state (16 atoms, 54 k-points, further k-points of its own for the field's response, spin-polarised): 22 s on 16 vCPUs (AMD EPYC).", "phono3py and FourPhonon, phonon Boltzmann transport with three-phonon scattering and randomly sampled four-phonon processes, after a fit of force constants to given forces (8 atoms, 1,089 three-phonon q-points): 2.5 min on 16 vCPUs (Intel Xeon).", "Together these used 7.7 vCPU-hours."]}}